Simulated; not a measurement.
{"formula": "Sc6Mg5Zn", "space_group": "Cmmm", "property": "plasma frequency and Fermi velocity", "method": {"name": "r²SCAN", "program": "The DFT code and BoltzTraP2 26.3.1", "known_error": "In our tests on 28 metals, its plasma frequencies missed the measured ones by 13% in the median and were mostly too high, most of all in the magnets Fe and FeSn, at 1.7 and 2.6 times the measured."}, "notes": ["BoltzTraP2 interpolated the bands from 2290 irreducible k-points. The sums over the Fermi surface are at 300 K, without spin–orbit coupling. The plasma frequency is Drude's, unscreened. All electrons are taken to have one mean free path λ, which isn't calculated. Correlations that make electrons heavier are left out.", "These are the figures of the magnetic order that is given, and can change much with that order."], "caution": "The crystal's structure or ground state is in some doubt; see the notes after the results.", "values": {"plasma_frequency_eV": 3.3, "rms_fermi_velocity_1e5_m_per_s": 3.1, "resistivity_times_mean_free_path_1e-16_ohm_m2": 15.4, "lowest_plasma_frequency_eV": 2.98, "highest_plasma_frequency_eV": 3.51, "resistivity_times_mean_free_path_along_best_axis_1e-16_ohm_m2": 13.7, "resistivity_times_mean_free_path_along_worst_axis_1e-16_ohm_m2": 18.4, "spin_polarisation_of_current_percent": 2}, "structure": {"cell": {"a": 5.009, "b": 15.054, "c": 7.132}, "sites": [["Sc", "4k", 0, 0, 0.2646], ["Sc", "8n", 0, 0.3405, 0.2588], ["Mg", "2b", 0.5, 0, 0], ["Mg", "4i", 0, 0.1691, 0], ["Mg", "4j", 0, 0.1731, 0.5], ["Zn", "2c", 0.5, 0, 0.5]], "relaxed_in": "r²SCAN", "starting_structure": "a calculated one from the Alexandria database"}, "ground_state": {"method": "r²SCAN", "program": "dft", "energy_above_hull_meV_per_atom": 18, "magnetic_order": "ferromagnetic", "kind_of_order_is_decided_in_this_method": false}, "notes_on_the_results": {"notes": ["The plasma frequency is 3.51 eV along a, 3.38 along b and 2.98 along c, with a root mean square of 3.30.", "The resistivity times λ is 13.7 × 10⁻¹⁶ Ω m² along a, 14.8 along b and 18.4 along c, with a harmonic mean of 15.4.", "The mean plasma frequency is 2.35 eV for the majority spin and 2.31 eV for the minority spin, which add in squares. In these sums the two spins have 0.54 and 0.44 states per eV and atom, with root-mean-square velocities of 2.97 and 3.24 × 10⁵ m/s. With one relaxation time, the current's spin polarisation is 2%, in favour of the majority spin.", "The remaining notes are on the crystal's structure and ground state.", "The magnetic order is undecided, since the lowest states are too close to rank with confidence. DFT often gives a metal weak moments that the real one lacks, so this one's may not be real."]}, "run_times": {"this_property": ["r²SCAN single point with band energies, 11 runs (12 atoms, 320 k-points, spin-polarised): from 26 s (bands at 60 k-points) to 70 s (bands at 910 k-points) on 16 vCPUs (AMD EPYC), summing to 8.4 min.", "BoltzTraP2, band interpolation and Boltzmann transport, 5 runs (12 atoms): from 4 s (19 bands, 60 irreducible k-points) to 40 s (20 bands, 2,290 irreducible k-points) on 4 vCPUs (AMD EPYC), summing to 63 s.", "Together these used 2.3 vCPU-hours."]}}